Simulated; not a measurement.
{"formula": "V5S4", "space_group": "I4/m", "property": "phonon-limited electrical resistivity", "method": {"name": "An attempt at harmonic phonons and their coupling to each spin's electrons by linear response in PBEsol, without spin–orbit coupling", "program": "dft", "known_error": "It leaves out magnons and disorder of the spins, and in our tests it gave 0.24 to 0.79 times the measured resistivities of seven magnets that are ordered at 300 K, and Fe's current a polarisation of 21%, against 77% measured in a film (arXiv:2412.20531)."}, "notes": ["It's in PBEsol since the DFT code's linear response in r²SCAN doesn't take magnets.", "The remaining notes are on the crystal's structure and ground state.", "r²SCAN can give a metal moments that are too large, or that the real one lacks, and can choose the wrong order."], "values": {"resistivity_300K_microohm_cm": null}, "structure": {"cell": {"a": 9.061, "c": 3.248}, "sites": [["V", "2a", 0, 0, 0], ["V", "8h", 0.3017, 0.3799, 0], ["S", "8h", 0.0641, 0.2697, 0]], "relaxed_in": "r²SCAN", "starting_structure": "a measured one from the Crystallography Open Database"}, "ground_state": {"method": "r²SCAN", "program": "dft", "energy_above_hull_meV_per_atom": 96, "magnetic_order": "antiferromagnetic"}, "notes_on_the_results": {"notes": ["No value is given. PBEsol loses its moments, so the response would be of another state than the ground state's. Either state may be the real one."]}, "run_times": {"this_property": ["PBEsol single point, 2 runs (18 atoms): 11 s (32 k-points, spin-polarised) and 18 s (352 k-points) on 4 vCPUs (AMD EPYC).", "PBEsol single point (18 atoms, 352 k-points, spin-polarised): 10 s on 16 vCPUs (AMD EPYC).", "PBEsol relaxation (18 atoms, 144 k-points, 7 steps): 9 s on 16 vCPUs (AMD EPYC).", "Together these used 7.0 vCPU-minutes."]}}